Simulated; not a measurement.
{"formula": "AgAlO2", "space_group": "P6_3/mmc", "property": "Raman spectrum", "method": {"name": "harmonic modes at Γ, from force constants, Born charges and Raman tensors by perturbation theory in r²SCAN, with Placzek's formula for a powder's areas at 532 nm and 300 K, off resonance", "program": "The DFT code, with our own scripts for the modes, their symmetries and their areas", "known_error": "In our tests on 40 insulators, half of 110 measured Raman lines were met within 1.4%, and nine in ten within 7%; the line of largest area was the one that is measured strongest in 8 of 10 crystals (whose spectra we took from memory), and no efficiency was set against a measured one."}, "notes": ["Strongest means of largest area. Widths aren't calculated, and a narrow line may stand taller.", "Only a few kinds of bond are examined in naming a mode's motion, so it may also stretch others.", "The remaining notes are on the crystal's structure and ground state.", "r²SCAN puts Cu's and Ag's filled d levels too high, so such a compound's gap is typically 0.8 to 1.5 eV too narrow, and can close."], "caution": "Some of these results are doubtful; see the notes after them.", "values": {"lines_allowed_by_symmetry": 4, "strongest_line_cm-1": 712, "strongest_line_percent_of_area": 94, "strongest_line_efficiency_1e-9_per_cm_per_sr": 530, "total_efficiency_1e-9_per_cm_per_sr": 560, "lines": [{"frequency_cm-1": 57, "symmetry": "E2g", "area_percent_of_strongest": "<1", "kinetic_energy_and_motion": "Ag 100%"}, {"frequency_cm-1": 414, "symmetry": "E1g", "area_percent_of_strongest": "<1", "kinetic_energy_and_motion": "O 100%; stretches Al–O"}, {"frequency_cm-1": 421, "symmetry": "E2g", "area_percent_of_strongest": 6, "kinetic_energy_and_motion": "O 100%; stretches Al–O"}, {"frequency_cm-1": 712, "symmetry": "A1g", "area_percent_of_strongest": 100, "kinetic_energy_and_motion": "O 100%"}], "optical_modes_by_where_symmetry_allows_them": {"Raman": "A1g + E1g + 2E2g", "infrared": "2A2u + 2E1u", "neither Raman nor infrared": "2B1g + 2B2u + 2E2u"}, "mean_electronic_permittivity": 5.31}, "structure": {"cell": {"a": 2.88, "c": 12.26}, "sites": [["Ag", "2c", "1/3", "2/3", 0.25], ["Al", "2a", 0, 0, 0], ["O", "4f", "1/3", "2/3", 0.0779]], "relaxed_in": "r²SCAN", "starting_structure": "a measured one from the Crystallography Open Database"}, "ground_state": {"method": "r²SCAN", "program": "dft", "energy_above_hull_meV_per_atom": 0, "magnetic_order": "none"}, "notes_on_the_results": {"notes": ["In the vibration at 712 cm⁻¹, with the largest move of an atom taken as 0.1 Å, the first-order changes of length include +0.05 Å for Al–O (1.92 Å long) and −0.10 Å for Ag–O (2.11 Å long).", "With a least direct gap of only 3.00 eV in r²SCAN, the Raman strengths are rough, and in our test a gap of 1.2 eV gave ZnO the wrong strongest line. They grow fast as a gap narrows, so any error in the gap shows in them, and a laser of 2.33 eV that is near the real gap, or above it, gives other strengths, by resonance.", "A separate calculation of its harmonic spectrum, by frozen waves, found no imaginary mode at its own wavevectors."]}, "run_times": {"this_property": ["r²SCAN DFPT Γ-point phonons, permittivity and Born charges with their ground state (8 atoms, 300 k-points, further k-points of its own for the field's response): 13 s on 16 vCPUs (AMD EPYC).", "r²SCAN DFPT Raman tensors and χ⁽²⁾ with their ground state (8 atoms, 128 k-points, 300-point k-mesh for the density and further k-points of its own for the field's response): 34 s on 16 vCPUs (AMD EPYC).", "Together these used 13 vCPU-minutes."]}}